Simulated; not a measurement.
{"defect": "Y in place of Zr", "place": "2.9 Å from the electrode's outer plane at interface 1", "stack": "monoclinic ZrO₂(010) between TiN(001) electrodes with 5.5 more O per nm²", "series": ["Y in place of the oxide's cation, in a stack of monoclinic ZrO₂(010) between TiN(001) electrodes with 5.5 more O per nm², by its depth", "Impurities in place of the oxide's cation at interface 1, in a stack of monoclinic ZrO₂(010) between TiN(001) electrodes with 5.5 more O per nm², by the element", "Y in place of the oxide's cation at the interface, for monoclinic ZrO₂ between electrodes, by the electrode"], "model": "The clean cell has 300 atoms and an area of 108 Å², with sides of 10.7 and 10.8 Å. It repeats the electrode and the oxide with no vacuum, so it's a shorted capacitor with two interfaces, whose outer planes of metal are 22.0 Å apart. The electrode is 5 atomic planes of rock-salt TiN(001). It's strained by +3.3% and −2.3% in the plane, to fit the oxide, which has r²SCAN's lattice. The oxide has 6 O atoms beyond its formula for each interface. From interface 1 to 2, its planes of 8 cations have 14, 16, 16, 16, 16, 16, 16 and 14 O atoms before, between and after them. The learned potential PET-MAD annealed its faces from 2200 K, with springs that kept the electrode whole and the layers from mixing. r²SCAN took the lowest of 3 such stacks, tried 14 local disturbances on it (none of the last round lowered it by over 0.06 eV), and relaxed its atoms and period. It is one model, and a real interface has many structures.", "method": "Plane-wave PAW DFT, with waves that fade out about a cutoff of 510 eV and end at 561, a shifted 2×2×1 k-mesh and 0.2 eV of Gaussian smearing, extrapolated to none. The meta-GGA r²SCAN relaxed all the atoms. The screened hybrid HSE06, the meta-GGA LAK and the GGA PBEsol are single points on its structures. Each functional's last run had a search for lower electronic states, and a free spin unless a note says otherwise. A hybrid gives the oxide the widest gap of these, and is the least suited to the metal. The learned potential PET-MAD relaxed 13 starts at this site. r²SCAN relaxed 2 of the resulting forms. Before r²SCAN's lowest form was chosen, another learned potential relaxed 64 distortions of the best so far, which gave no new form to try. The lattice is the clean stack's. Every formation energy includes r²SCAN's step to a 4×4×1 mesh, which is −0.02 eV. The oxide's band edges are its bulk's in the same functional, lined up by the potential at its inner atoms. The cell is neutral, so any charge on the defect comes from the electrodes, whose Fermi level sets it. Every value is for this cell's 9.2 × 10¹³ defects per cm², with no correction to a lone defect. Inside the oxide that density favours smaller charges, lowers a positive defect's levels and raises a negative one's. No value has vibrations or temperature.", "known_errors": "Against 10 measured barriers for electrons, in stacks with stoichiometric interfaces, HSE06 was 1.34 eV off on average (42% of their size), mostly too low. That failed our check, as it did no better between like cases than predicting no change. Against 8 measured barriers for electrons, in stacks with oxidised interfaces, HSE06 was 0.80 eV off on average (25% of their size), mostly too low. That failed our check, as it did no better between like cases than predicting no change. A defect's shift of the barrier had the measured sign in 9 of 9 cases in HSE06, as a median over sites, though 7 of those medians were under 0.1 eV. No formation energy or size of a shift was checked. Where this model's barriers differ from a real gate's, a defect inside the oxide can take another charge there, and its energy differs by about its charge times that. In r²SCAN, doubling the cell's area (at one k-point) lowered the formation energies of charged defects inside the oxide by 0.07 to 0.21 eV in HfO₂ (four cases, averaging 3.5% of their mean size) and by 0.4 to 0.5 eV in SiO₂ (three, 23%). It moved two in amorphous Al₂O₃ by −0.1 and +0.7 eV, the second of which had rebuilt the small cell's glass, and two at an interface by up to 0.06 eV. A harder search, from other random starts, agreed within 0.02 eV in 22 of 23 sampled cases, and lowered one O vacancy in a glass by 1.4 eV (23%). Both used only PET-MAD. Further starts from another learned potential lowered 5 of 50 cases by over 0.1 eV, by a median of 0.4 eV (19%) and up to 4.8, and the method says whether this case had those. No search annealed, so a lower form can still be missed, above all in a glass.", "conventions": "A formation energy exchanges atoms with hcp Y and hcp Zr. A solid element has its r²SCAN structure and no spin, and a hybrid's energy for a metal is a doubtful zero. Edges and peaks count from the Fermi level, and the near atoms' places from the defect, with z rising through the oxide from interface 1 to 2. The barrier runs from the Fermi level to the oxide's conduction edge. The bands' shift fades towards a far electrode because the two are shorted. The barrier's shift follows that of the bands back to the nearer interface, and a positive one raises the electrode's effective work function. A peak is one in the density of Kohn–Sham states on the oxide's atoms near the defect, between −5 and +2.8 eV, and isn't a charge transition level. An orbital of both spins that lay wholly on those atoms would count as two states.", "the_site_in_the_clean_stack_in_r²SCAN": [{"atom": "Zr130", "bonds_angstrom": ["O 2.03", "O 2.11", "O 2.12", "O 2.14", "O 2.16", "O 2.25", "O 2.36"], "bader_charge": 2.67}], "formation_energy_eV": {"HSE06": -0.25, "LAK": -0.08, "r²SCAN": -0.18, "PBEsol": -0.17}, "electron_barrier_of_the_clean_interface_eV": {"HSE06": 1.68, "LAK": 1.42, "r²SCAN": 1.39, "PBEsol": 1.18}, "shift_of_that_barrier_eV": {"HSE06": 0.14, "LAK": 0.12, "r²SCAN": 0.12, "PBEsol": 0.11}, "agreement_of_the_functionals": {"formation_energy": "the same sign in all, with a spread of 0.17 eV, or 100% of its mean size", "shift_of_the_barrier": "the same sign in all, with a spread of 0.03 eV, or 24% of its mean size"}, "relaxed_structure": {"r²SCAN": {"bonds_angstrom": {"Y301": {"O289": 2.14, "O138": 2.22, "O293": 2.24, "O142": 2.24, "O145": 2.33, "O126": 2.47, "O124": 2.48}}, "new_bonds_between_host_atoms_angstrom": {"Ti104–O126": 2.19}, "largest_move_of_a_host_atom_angstrom": {"within 5 Å": 0.4, "beyond": 0.07}, "near_atoms_angstrom": {"Y301": [0.0, 0.0, 0.0], "O289": [-1.47, 0.83, -1.31], "O138": [0.15, 1.74, 1.37], "O293": [1.64, -1.08, -1.07], "O142": [-1.32, -0.92, 1.56], "O145": [1.48, -0.77, 1.62], "O126": [0.83, 2.03, -1.13], "O124": [-1.17, -1.98, -0.94], "Ti105": [-0.29, 1.6, -2.7], "N102": [-0.45, -0.59, -3.13], "Zr156": [0.04, -2.14, 2.61], "Zr134": [1.7, 2.87, 0.61], "Zr135": [2.85, -1.94, 0.34], "Ti113": [1.59, -0.97, -2.95], "Zr136": [-2.67, -2.27, 0.44], "Ti118": [-2.48, -0.18, -2.58], "O150": [-2.56, 1.89, 1.74]}}}, "electrons": {"HSE06": {"oxide_edges_nearest_the_defect_in_the_clean_stack_eV": {"valence": -3.53, "conduction": 1.68}, "those_edges_as_the_layer_of_defects_shifts_them_eV": {"valence": -3.42, "conduction": 1.79}, "peaks_that_it_adds_in_that_gap": "none found", "bader_electrons_gained_by_the_electrode": -0.41, "bader_charges": {"Y301": 2.27, "O289": -1.2, "O138": -1.33, "O293": -1.31, "O142": -1.39, "O145": -1.38, "O126": -1.3}, "their_changes_from_the_clean_stack": {"O289": 0.01, "O138": -0.01, "O293": 0.01, "O142": -0.01, "O145": 0.0, "O126": -0.01}, "spin_on_the_near_atoms_muB": 0.0, "shift_of_the_oxide's_bands_eV_by_distance_from_that_interface": {"5 Å": 0.1, "8 Å": 0.1, "11 Å": 0.08, "15 Å": 0.06, "18 Å": 0.04}}, "LAK": {"oxide_edges_nearest_the_defect_in_the_clean_stack_eV": {"valence": -2.86, "conduction": 1.43}, "those_edges_as_the_layer_of_defects_shifts_them_eV": {"valence": -2.76, "conduction": 1.52}, "peaks_that_it_adds_in_that_gap": "none found", "bader_electrons_gained_by_the_electrode": -0.41, "bader_charges": {"Y301": 2.27, "O289": -1.19, "O138": -1.33, "O293": -1.31, "O142": -1.39, "O145": -1.38, "O126": -1.29}, "their_changes_from_the_clean_stack": {"O289": 0.01, "O138": -0.01, "O293": 0.01, "O142": -0.01, "O145": 0.0, "O126": -0.01}, "spin_on_the_near_atoms_muB": 0.0, "shift_of_the_oxide's_bands_eV_by_distance_from_that_interface": {"5 Å": 0.09, "8 Å": 0.08, "11 Å": 0.07, "15 Å": 0.05, "18 Å": 0.03}}, "r²SCAN": {"oxide_edges_nearest_the_defect_in_the_clean_stack_eV": {"valence": -2.76, "conduction": 1.4}, "those_edges_as_the_layer_of_defects_shifts_them_eV": {"valence": -2.66, "conduction": 1.49}, "peaks_that_it_adds_in_that_gap": "none found", "bader_electrons_gained_by_the_electrode": -0.39, "bader_charges": {"Y301": 2.25, "O289": -1.16, "O138": -1.31, "O293": -1.29, "O142": -1.37, "O145": -1.36, "O126": -1.27}, "their_changes_from_the_clean_stack": {"O289": 0.01, "O138": -0.01, "O293": 0.01, "O142": -0.01, "O145": 0.0, "O126": -0.01}, "spin_on_the_near_atoms_muB": 0.0, "shift_of_the_oxide's_bands_eV_by_distance_from_that_interface": {"5 Å": 0.09, "8 Å": 0.08, "11 Å": 0.07, "15 Å": 0.05, "18 Å": 0.03}}, "PBEsol": {"oxide_edges_nearest_the_defect_in_the_clean_stack_eV": {"valence": -2.4, "conduction": 1.19}, "those_edges_as_the_layer_of_defects_shifts_them_eV": {"valence": -2.32, "conduction": 1.27}, "peaks_that_it_adds_in_that_gap": "none found", "bader_electrons_gained_by_the_electrode": -0.37, "bader_charges": {"Y301": 2.17, "O289": -1.11, "O138": -1.26, "O293": -1.23, "O142": -1.32, "O145": -1.31, "O126": -1.21}, "their_changes_from_the_clean_stack": {"O289": 0.0, "O138": -0.01, "O293": 0.0, "O142": -0.01, "O145": 0.0, "O126": -0.01}, "spin_on_the_near_atoms_muB": 0.0, "shift_of_the_oxide's_bands_eV_by_distance_from_that_interface": {"5 Å": 0.08, "8 Å": 0.07, "11 Å": 0.06, "15 Å": 0.05, "18 Å": 0.03}}}, "run_times": ["search of the defect's forms with the learned potential PET-MAD (300 atoms): 235 s on 16 vCPUs (Intel Xeon).", "relaxation with r²SCAN, 3 runs (300 atoms): 106 to 686 s each on 16 vCPUs (AMD EPYC, AMD EPYC 9755, Intel Xeon 6975P-C).", "single point with r²SCAN, 4 runs (300 atoms): 220 to 904 s each on 32 vCPUs (AMD EPYC, AMD EPYC 9755, Intel Xeon).", "relaxations with a learned potential, and not DFT (300 atoms): 14 s on one shared H100.", "single point with HSE06 (300 atoms): 459 s on one H200.", "run in the DFT code that needed a larger machine (300 atoms): 2,523 s on 60 vCPUs (AMD EPYC).", "single point with HSE06 (300 atoms): 194 s on one H100.", "single point with LAK, 2 runs (300 atoms): 577 to 764 s each on 32 vCPUs (AMD EPYC, Intel Xeon).", "single point with PBEsol, 2 runs (300 atoms): 418 to 430 s each on 32 vCPUs (AMD EPYC)."]}